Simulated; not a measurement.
{"formula": "CaB12H12", "space_group": "C2/c", "property": "elastic stiffness", "method": {"name": "r²SCAN, from the stresses under strains of about 1% with the atoms relaxed, at 0 K", "program": "dft", "known_error": "In our tests of r²SCAN on semiconductors and insulators without moments, the bulk modulus was typically 6% from the measured one (167 crystals), and the shear modulus 4%, mostly too high (57)."}, "notes": ["The constants are the independent ones, in Voigt's notation, with x along a and y in the plane of a and b.", "The remaining notes are on the crystal's structure and ground state.", "The gap in r²SCAN is typically 20 to 30% too narrow, by our tests."], "caution": "Some of these results are doubtful; see the notes after them.", "structure": {"cell": {"a": 6.923, "b": 12.484, "c": 10.692, "beta": 90.61}, "sites": [["Ca", "4e", 0, 0.1703, 0.25], ["B", "8f", 0.0371, 0.163, 0.9066], ["B", "8f", 0.083, 0.0486, 0.8133], ["B", "8f", 0.0837, 0.2783, 0.8137], ["B", "8f", 0.1558, 0.2337, 0.6639], ["B", "8f", 0.1586, 0.0917, 0.6622], ["B", "8f", 0.2306, 0.163, 0.7995], ["H", "8f", 0.0679, 0.1628, 0.0167], ["H", "8f", 0.1055, 0.3378, 0.1625], ["H", "8f", 0.1448, 0.3599, 0.8573], ["H", "8f", 0.1481, 0.0309, 0.3612], ["H", "8f", 0.2297, 0.4575, 0.3987], ["H", "8f", 0.2347, 0.2155, 0.3988]], "relaxed_in": "r²SCAN", "starting_structure": "a calculated one from the Materials Project"}, "values": {"bulk_modulus_GPa": null, "shear_modulus_GPa": null, "young_modulus_GPa": null, "poisson_ratio": null, "elastically_stable": false, "elastic_constants_GPa": {"C11": 47.9, "C12": 21.9, "C13": 12.6, "C22": 58.3, "C23": 6.9, "C33": 30.2, "C44": 8.7, "C55": 16.9, "C66": -0.6, "C15": 0.6, "C25": -0.6, "C35": -2.1, "C46": -1.7}, "density_g_per_cm3": 1.31}, "ground_state": {"method": "r²SCAN", "program": "dft", "energy_above_hull_meV_per_atom": 0, "magnetic_order": "none"}, "notes_on_the_results": {"notes": ["The crystal is mechanically unstable, and has no moduli: a strain in the proportions ε₄ = 0.2, ε₆ = 1 lowers its energy. That strain's stiffness is so near zero that a small error could reverse this."]}, "run_times": {"this_property": ["r²SCAN relaxation in a fixed cell for the elastic constants, 9 runs (50 atoms, 48 k-points): from 11 s (1 step) to 29 s (5 steps) on 16 vCPUs (AMD EPYC), summing to 3.1 min."]}}